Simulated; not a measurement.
{"formula": "ZnP2S6", "space_group": "C2/c", "property": "point defect", "of": {"defect": "interstitial Zn"}, "method": {"name": "r²SCAN supercell at one k-point, searched from several starting structures in PBEsol, corrected for its size, and set against HSE06's band edges", "program": "VASP 6.6.1, with our DFT code for the band edges and the permittivity, and pydefect 0.10.1 for the correction"}, "notes": ["Charges from +2 to 0 were calculated, in a supercell of 54 atoms whose images lie 11.2 Å apart. There, at one mean-value k-point, away from Γ, VASP relaxed seven defect structures with PBEsol, and then, with r²SCAN, the best at each charge that the defect held. A relaxation stops, often at its first step in the second functional, once it is predicted to gain under 4 meV more in the first or 8 meV in the second, and that gain is counted. One that runs out of steps may have up to 50 meV left. The size correction (after Kumagai and Oba) uses a static permittivity of 7.5 to 10.8 by axis.", "The remaining notes are on the crystal's structure and ground state.", "The gap in r²SCAN is typically 20 to 30% too narrow, by our tests."], "caution": "Some of these results are doubtful; see the notes after them.", "values": {"host_band_gap_eV": 3.04, "stable_charges": [2, 0], "further_charges_may_be_stable": true, "transition_levels": [{"charges": "+2/0", "above_valence_band_eV": 1.57, "below_conduction_band_eV": 1.48}], "formation_energy_with_fermi_level_at_valence_band_top_eV": {"+2": -0.93, "+1": 0.79, "0": 2.2}, "formation_energy_with_fermi_level_in_mid_gap_eV": 2.11, "growth_for_these_energies": {"favours_the_defect": "most", "chemical_potentials_from_elements_at_0_K_eV": {"Zn": -2.0}, "in_equilibrium_with": ["the phases into which the crystal would decompose, in its place", "solid P₂S₇ from the Materials Project", "solid P₄S₁₀ from the Materials Project", "solid Zn₄(P₂S₆)₃ from the Materials Project"]}, "capture_of_a_carrier": {"charge_before": 1, "captures": "electron", "zero_phonon_line_eV": 1.63, "relaxation_energy_eV": 0.69, "mean_phonon_energy_meV": 35, "huang_rhys_factor": 19.6, "classical_barrier_to_nonradiative_capture_eV": 0.33, "emission_peak_if_radiative_eV": 0.94, "emission_width_at_300_K_eV": 0.48}}, "structure": {"cell": {"a": 12.508, "b": 12.54, "c": 5.671, "beta": 116.63}, "sites": [["Zn", "4e", 0, 0.2132, 0.25], ["P", "8f", 0.219, 0.4152, 0.3005], ["S", "8f", 0.1067, 0.0864, 0.5923], ["S", "8f", 0.1299, 0.2854, 0.1034], ["S", "8f", 0.1515, 0.44, 0.5793]], "relaxed_in": "r²SCAN", "starting_structure": "a calculated one from the Alexandria database"}, "ground_state": {"method": "r²SCAN", "program": "our DFT code", "energy_above_hull_meV_per_atom": 45, "magnetic_order": "none"}, "notes_on_the_results": {"notes": ["Aligned by the mean electrostatic potential, HSE06's valence-band top lies 0.44 eV below r²SCAN's, and its conduction-band bottom 0.26 eV above r²SCAN's, whose gap is 2.35 eV with the supercell's settings. Unless it is said below, a deep level stays put while those edges move, so its depth changes by that edge's shift.", "The level (+2/0) takes more than one electron at once (negative U), and there the charge +1 lies 0.15 eV higher.", "At a charge of +2, it has 4 S at 2.32 Å. At a charge of 0, it has 4 S at 2.22 to 2.35 Å, and one S atom has moved 1.0 Å off its site.", "These energies put the crystal 45 meV per atom above its competing phases of other formulas, so it is taken as level with them, which narrows the chemical potentials' range or fixes them. From its element at 0 K, whatever else that would form, it costs 2.00 eV less.", "At a charge of +1 the defect can capture an electron from the conduction-band bottom, which frees 1.63 eV. The atoms then move, by 3.6 amu^½ Å in mass-weighted distance, and give 0.69 eV to phonons, so the emission peaks at 0.94 eV. Of that relaxation, 0.09 eV is the correction for the cell's size, mostly for the ions' polarisation beyond it. The motion and its forces are only those within the cell. By the forces that set off that motion, the phonons' mean energy is 35 meV, and so the Huang–Rhys factor is 20. That makes the band 0.36 eV wide at half its height in the cold, and 0.48 eV at 300 K. The two states' parabolas cross 0.33 eV up, which is the classical barrier to capture without light. Any error in HSE06's gap passes into these energies. This capture is at the level (+1/0), 1.41 eV above the valence-band top and 1.63 eV below the conduction-band bottom. That isn't among the levels above, since the state at a charge of +1 misses being stable by 0.15 eV where it comes nearest. In that state, with one unpaired electron and 82% of the atoms' spin on two S and one P, it has 4 S at 2.25 to 2.35 Å, and one S atom has moved 0.8 Å off its site. Stiff modes rule the phonons' mean energy, so the Huang–Rhys factor is a lower bound. The electron is taken from its band's edge, though by this method it first traps itself in this crystal, by 0.64 eV, which would lower the zero-phonon line by as much. In our tests in GaN, this method's emission peaks were 0.15 to 0.9 eV too low.", "No run was made at a negative charge, since the search stops where PBEsol shows no level of the defect's own for more electrons, so such a state isn't ruled out.", "With the Fermi level less than 0.47 eV above the valence-band top its energy is below zero, so it would form until it had pushed the Fermi level back.", "Each charge's spin was chosen at a k-point that splits degenerate levels, and in PBEsol unless another came close there, so a higher one may be the true one. Only its likeliest places were calculated, so a lower one may have been missed. Only the nearest neighbours are listed, so longer bonds may be left out. HSE06 often makes so wide a gap too narrow, by a few tenths of an eV or, in the widest, by over 2 eV, so levels may lie further from one edge or both than is given, and one just inside the true gap may be missed. The edges' error also passes into the formation energies of charged states, and of those with a shallow or localised carrier."], "on_the_method": {"known_error": "This sort of defect wasn't checked systematically, but donors' levels deeper than 0.1 eV were 0.4 eV from measured ones on average, and anion vacancies' 0.6 eV; formation energies were 0.5 eV off for Schottky and Frenkel pairs, nearly all in halides, and a like calculation of neutral oxygen vacancies was 0.8 eV off."}}, "run_times": {"this_property": ["Our DFT code, r²SCAN single point (18 atoms, 24 k-points): 16 s on 4 vCPUs (Intel Xeon).", "Our DFT code, HSE06 single point with band energies (18 atoms, 24 k-points, bands at 3 k-points): 69 s on 16 vCPUs (AMD EPYC).", "Our DFT code, r²SCAN single point with band energies (18 atoms, 45 k-points, bands at 4 k-points): 18 s on 4 vCPUs (Intel Xeon).", "Our DFT code, r²SCAN DFPT Γ-point phonons, permittivity and Born charges with their ground state (18 atoms, 45 k-points, further k-points of its own for the field's response): 35 s on 16 vCPUs (AMD EPYC).", "pydefect, finite-size charge corrections, 8 runs: 2 s each on 4 vCPUs (AMD EPYC), summing to 16 s.", "Its runs, timed or not, include those on the perfect crystal, and any on an element, but not those behind its hull of competing phases."]}}